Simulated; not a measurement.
{"formula": "V5Cr4Ga", "space_group": "P4/mmm", "property": "Bader charges", "method": {"name": "r²SCAN, with Bader's analysis of the density", "program": "our DFT code", "known_error": "In our tests on over 100 crystals, our DFT code's and VASP's mean charges of an element differed by 0.01 e in the median, and by about 0.3 e at most, in perchlorates, where our DFT code's match a calculation with all the electrons."}, "notes": ["Sites are numbered by element in the order of the structure's list, and are given only where an element's atoms differ by 0.05 e or more.", "A Bader charge is not an oxidation state: in a salt it's usually smaller, and in an alloy it also counts how the atoms share the space.", "Our own script averages the atoms' charges, and gives any maximum of the density on a bond between two like atoms of a non-metal or metalloid to those atoms.", "Electrons between the atoms, as in an electride, count as an atom's unless the density has a maximum there.", "The remaining notes are on the crystal's structure and ground state.", "r²SCAN puts the magnetic metals Cr, Fe and Co too low in energy beside many of their compounds, so one that has been made can seem unstable, most of all where that element is among its competing phases.", "r²SCAN can give a metal moments that are too large, or that the real one lacks, and can choose the wrong order."], "structure": {"cell": {"a": 2.996, "c": 14.536}, "sites": [["V", "1a", 0, 0, 0], ["V", "2g", 0, 0, 0.1986], ["V", "2g", 0, 0, 0.3919], ["Cr", "2h", 0.5, 0.5, 0.1003], ["Cr", "2h", 0.5, 0.5, 0.3015], ["Ga", "1d", 0.5, 0.5, 0.5]], "relaxed_in": "r²SCAN", "starting_structure": "a calculated one from the Alexandria database"}, "values": {"mean_charges_e": {"V": 0.5, "Cr": -0.42, "Ga": -0.81}, "charges_of_unlike_sites_e": {"V1": 0.45, "V2": 0.5, "V3": 0.52, "Cr1": -0.46, "Cr2": -0.39}, "mean_basin_volumes_Å3": {"V": 11.6, "Cr": 14.0, "Ga": 16.5}}, "ground_state": {"method": "r²SCAN", "program": "our DFT code", "energy_above_hull_meV_per_atom": 70, "magnetic_order": "antiferromagnetic"}, "run_times": {"this_property": ["Our DFT code, r²SCAN single point with Bader charges (20 atoms, 338 k-points, spin-polarised): 64 s on 16 vCPUs (AMD EPYC)."]}}